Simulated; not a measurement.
{"formula": "V5O12", "space_group": "P1", "property": "Bader charges", "method": {"name": "r²SCAN+U (U = 1 eV on V), with Bader's analysis of the density", "program": "our DFT code", "known_error": "In our tests on over 100 crystals, our DFT code's and VASP's mean charges of an element differed by 0.01 e in the median, and by about 0.3 e at most, in perchlorates, where our DFT code's match a calculation with all the electrons."}, "notes": ["Sites are numbered by element in the order of the structure's list, and are given only where an element's atoms differ by 0.05 e or more.", "A Bader charge is not an oxidation state: in a salt it's usually smaller, and in an alloy it also counts how the atoms share the space.", "Our own script averages the atoms' charges, and gives any maximum of the density on a bond between two like atoms of a non-metal or metalloid to those atoms.", "The remaining notes are on the crystal's structure and ground state.", "r²SCAN+U can choose the wrong magnetic order, or give one to a crystal that really has none.", "A U can give moments to a compound with one d electron that really has none, as it does the metal SrVO₃, and VO₂, whose ions really pair."], "caution": "The crystal's structure or ground state is in some doubt; see the notes after the results.", "values": {"mean_charges_e": {"V": 2.32, "O": -0.97}, "charges_of_unlike_sites_e": {"V1": 2.34, "V2": 2.33, "V3": 2.35, "V4": 2.23, "V5": 2.35, "O1": -0.91, "O2": -1.11, "O3": -1.02, "O4": -1.0, "O5": -0.88, "O6": -0.88, "O7": -1.03, "O8": -0.86, "O9": -0.88, "O10": -1.07, "O11": -0.91, "O12": -1.04}, "mean_basin_volumes_Å3": {"V": 6.6, "O": 12.8}}, "structure": {"cell": {"a": 4.881, "b": 5.249, "c": 7.34, "alpha": 97.12, "beta": 90.06, "gamma": 91.31}, "sites": [["V", "1a", 0, 0, 0], ["V", "1a", 0.0229, 0.4287, 0.2923], ["V", "1a", 0.479, 0.9026, 0.7592], ["V", "1a", 0.5374, 0.8991, 0.293], ["V", "1a", 0.9678, 0.4048, 0.7535], ["O", "1a", 0.106, 0.3676, 0.5431], ["O", "1a", 0.1688, 0.7081, 0.8604], ["O", "1a", 0.1849, 0.0233, 0.1988], ["O", "1a", 0.3008, 0.1649, 0.8542], ["O", "1a", 0.3223, 0.5507, 0.2442], ["O", "1a", 0.3928, 0.8805, 0.5426], ["O", "1a", 0.6821, 0.8615, 0.037], ["O", "1a", 0.6824, 0.5531, 0.7288], ["O", "1a", 0.6885, 0.1776, 0.3459], ["O", "1a", 0.8132, 0.0619, 0.7523], ["O", "1a", 0.831, 0.6831, 0.3445], ["O", "1a", 0.9073, 0.3363, 0.046]], "relaxed_in": "r²SCAN+U (U = 1 eV on V)", "starting_structure": "a calculated one from the Alexandria database"}, "ground_state": {"method": "r²SCAN+U", "program": "our DFT code", "energy_above_hull_meV_per_atom": 67, "magnetic_order": "ferromagnetic", "kind_of_order_is_decided_in_this_method": false}, "notes_on_the_results": {"notes": ["The remaining notes are on the crystal's structure and ground state.", "Another structure of this formula, one from the Materials Project in space group P2_1/c, lies 39 meV per atom below the crystal.", "The magnetic order is undecided, since the lowest states are too close to rank with confidence.", "The gap depends on the order: in r²SCAN+U and on the same k-points, another state, with opposed spins and no net moment, has a gap that is 0.10 eV wider."]}, "run_times": {"this_property": ["Our DFT code, r²SCAN+U single point with Bader charges (17 atoms, 240 k-points, spin-polarised): 65 s on 16 vCPUs (AMD EPYC)."]}}